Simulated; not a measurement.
{"formula": "CrB2O4", "space_group": "C2/c", "property": "lattice thermal conductivity", "of": {"temperature_K": 300}, "method": {"name": "harmonic phonons by finite displacements in r²SCAN+U", "program": "Our DFT code for the forces and phonopy 4.13 for the interpolation, with our own scripts for the force constants and sums", "known_error": "In our tests of r²SCAN, 11 of 136 crystals with a measured structure had an imaginary mode, and in 7 crystals whose lowest mode was at 20i to 73i cm⁻¹, VASP's lay within 9 cm⁻¹ of it."}, "notes": ["Wavevectors q are in the reciprocal axes of the conventional cell.", "The remaining notes are on the crystal's structure and ground state.", "In our tests on oxides, the gap in r²SCAN with a U missed measured ones by 0.5 eV on average, and was about as often too wide as too narrow.", "r²SCAN+U can choose the wrong magnetic order, or give one to a crystal that really has none."], "caution": "Some of these results are doubtful; see the notes after them.", "values": {"conductivity_W_per_m_K": null}, "structure": {"cell": {"a": 9.402, "b": 5.83, "c": 4.415, "beta": 105.65}, "sites": [["Cr", "4e", 0, 0.1679, 0.25], ["B", "8f", 0.1914, 0.3931, 0.8858], ["O", "8f", 0.1447, 0.1614, 0.9822], ["O", "8f", 0.1461, 0.4194, 0.5503]], "relaxed_in": "r²SCAN+U (U = 1 eV on Cr)", "starting_structure": "a calculated one from the Open Quantum Materials Database"}, "ground_state": {"method": "r²SCAN+U", "program": "our DFT code", "energy_above_hull_meV_per_atom": 70, "magnetic_order": "antiferromagnetic"}, "notes_on_the_results": {"notes": ["No conductivity was calculated, since the Boltzmann equation needs every phonon to be real.", "There are imaginary modes at 1 of the 6 wavevectors that were calculated. The lowest calculated mode is 159i cm⁻¹ at the zone-boundary point q = (1, 0, 0). It has 75% of its kinetic energy on O and 19% on B, and moves the atoms mostly along b. O moves furthest. So the crystal would distort at 0 K, unless zero-point motion prevents it. Heat can make such a structure stable, which harmonic phonons can't show.", "The remaining notes are on the crystal's structure and ground state.", "The lowest calculated mixture of competing phases rests on the fitted energy of Cr, with which that metal's compounds are usually off by 0.1 eV for each of its atoms, and seldom by over 0.3. Alloys and other metal-rich compounds of Cr are left out in r²SCAN+U, and one of them might lower the mixture."]}, "run_times": {"this_property": ["Our DFT code, r²SCAN+U single point, 98 runs (spin-polarised): from 13 s (14 atoms, 240 k-points) to 81 s (28 atoms, 120 k-points) on 16 vCPUs, summing to 53 min.", "Our DFT code, PBEsol+U single point, 4 runs (14 atoms, spin-polarised): from 8 s (48 k-points, light settings) to 14 s (75 k-points) on 4 vCPUs, summing to 42 s.", "Our DFT code, PBEsol+U single point (14 atoms, 324 k-points, spin-polarised): 14 s on 16 vCPUs (AMD EPYC).", "Our DFT code, PBEsol+U search for the lowest filling of the orbitals, 2 runs (14 atoms, 30 k-points, spin-polarised, light settings): 6 s each on 4 vCPUs (Intel Xeon).", "Our DFT code, PBEsol+U relaxation (14 atoms, 75 k-points, spin-polarised, 6 steps): 9 s on 16 vCPUs (Intel Xeon).", "Our DFT code, PBEsol+U single point with band energies, 2 runs (14 atoms, 324 k-points, spin-polarised): 14 s (bands at 31 k-points) and 16 s (bands at 140 k-points) on 16 vCPUs (AMD EPYC).", "Our DFT code, PBEsol+U DFPT permittivity and Born charges with their ground state (14 atoms, 126 k-points, further k-points of its own for the field's response, spin-polarised): 26 s on 16 vCPUs (AMD EPYC).", "phonopy, phonon spectrum and thermal properties from given force constants (14 atoms): 6 s on 4 vCPUs (AMD EPYC).", "phonopy, phonon density of states from given force constants (14 atoms): 3 s on 4 vCPUs (AMD EPYC).", "Together these used 15 vCPU-hours."]}}